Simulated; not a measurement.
{"formula": "Np2Tc3Ge4", "space_group": "P2_1/c", "property": "orbital make-up of the electronic states", "method": {"name": "r²SCAN, with Löwdin's projections of the states", "program": "our DFT code", "known_error": "In our tests on 61 crystals, our DFT code and VASP agreed within 0.05 eV on a centre and 1 point on a share nine times in ten, but another choice of orbitals often changes a share by 10 to 60% of itself, and typically moves a centre by 0.1 eV, or by 0.3 for an early metal's d and 0.7 for a metal's p."}, "notes": ["Our DFT code projects the states on free atoms' orbitals, made orthogonal by Löwdin's method, and our own script averages over energy, so counts and shares are approximate.", "A shell's centre is the mean energy of the middle 80% of its filled states, over all its element's atoms, and its marks are the means around their 10% and 90% points. Its count includes its share of the bonds, so a formally empty shell has one too.", "Energies are from the Fermi level, and states are counted down to −12 eV, or −17 for Np 6d, Ge 4s and Ge 4p. A shell may have gaps between its marks, so its centre is a mean and needn't be a level. Weight in a distant band can pull a mark far out, and the centre too.", "In reality the 5f states of Np are much changed by spin–orbit coupling and by correlation, which are left out, so their figures are only a rough guide.", "Densities of states are of both spins, and are converged to about 5%, except beside narrow peaks and in dips. Those at the Fermi level are averaged over about 0.1 eV, so beside a steep edge they take in its tail.", "The rest of the states lies in shells that aren't named, such as most elements' outer s, or in no orbital, as between the atoms. Most metals' empty p shells aren't projected on, so their neighbours' counts and shares take in part of that weight.", "The d shell of Np is wide enough to take in part of the neighbours' states, so its weight in the filled states and at the Fermi level can be too high.", "The remaining notes are on the crystal's structure and ground state.", "A partly filled 5f shell has several states in r²SCAN, and a calculation can end in one that is up to 0.1 eV per atom above the lowest, with another gap and another ranking of the magnetic orders. In our tests, r²SCAN's volumes for metals with moments on uranium, plutonium or americium ran from 6% too small to 15% too large.", "The ground state's moments on neptunium are the spins alone, without the orbital moments that spin–orbit coupling brings. The real moments on neptunium, and their order, may be quite different, and in many such metals they vanish.", "DFT can miss strong correlation in the 5f bands of neptunium, so the real states at the Fermi level may be quite different.", "r²SCAN can give a metal moments that are too large, or that the real one lacks, and can choose the wrong order."], "caution": "The crystal's structure or ground state is in some doubt; see the notes after the results.", "values": {"filled_shells": {"Np 6d": {"electrons_per_atom": 2.6, "centre_eV": -3.25, "lower_mark_eV": -9.0, "upper_mark_eV": -0.7}, "Np 5f": {"electrons_per_atom": 4.1, "centre_eV": -0.95, "lower_mark_eV": -2.1, "upper_mark_eV": -0.4}, "Tc 4d": {"electrons_per_atom": 6.2, "centre_eV": -2.33, "lower_mark_eV": -4.9, "upper_mark_eV": -0.6}, "Ge 4s": {"electrons_per_atom": 1.3, "centre_eV": -9.15, "lower_mark_eV": -10.5, "upper_mark_eV": -5.7}, "Ge 4p": {"electrons_per_atom": 2.6, "centre_eV": -3.38, "lower_mark_eV": -5.8, "upper_mark_eV": -1.2}}, "states_at_the_fermi_level_per_eV_per_atom": 0.57, "mean_states_per_eV_per_atom_in_ranges_from_the_fermi_level": {"−1.5 to 0 eV": 1.15, "−0.3 to 0 eV": 0.7, "0 to 0.3 eV": 0.63, "0 to 1.5 eV": 0.92}, "shares_at_the_fermi_level_percent": {"Tc 4d": 46, "Np 5f": 27, "Ge 4p": 11, "Np 6d": 11, "Ge 4s": 1, "the rest": 3}, "states_at_the_fermi_level_per_eV_per_atom_of_its_element": {"Np 6d": 0.29, "Np 5f": 0.7, "Tc 4d": 0.78, "Ge 4s": 0.013, "Ge 4p": 0.15}}, "structure": {"cell": {"a": 6.957, "b": 8.268, "c": 5.771, "beta": 103.91}, "sites": [["Np", "4e", 0.2531, 0.0579, 0.5783], ["Tc", "2a", 0, 0, 0], ["Tc", "4e", 0.3879, 0.7079, 0.6147], ["Ge", "4e", 0.0809, 0.7504, 0.2742], ["Ge", "4e", 0.3724, 0.0966, 0.1199]], "relaxed_in": "r²SCAN", "starting_structure": "a calculated one from the Materials Project"}, "ground_state": {"method": "r²SCAN", "program": "our DFT code", "energy_above_hull_meV_per_atom": 0, "magnetic_order": "ferromagnetic", "kind_of_order_is_decided_in_this_method": false}, "notes_on_the_results": {"notes": ["Within 1.5 eV of the Fermi level the density of states, per eV and atom and averaged over about 0.1 eV, is highest (1.71) at +1.35 eV. Within 1.5 eV of the Fermi level it is lowest (0.47) at +0.70 eV.", "The remaining notes are on the crystal's structure and ground state.", "The magnetic order is undecided, since the lowest states are too close to rank with confidence."]}, "run_times": {"this_property": ["Our DFT code, r²SCAN single point with density of states (18 atoms, 210 k-points, 960-point k-mesh for the density of states, spin-polarised): 10 min on 16 vCPUs (AMD EPYC)."]}}